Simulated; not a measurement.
{"subject": "Segregation of Zn in place of Ni to the (110) twin boundary of NiSi (MnP type)", "series": ["Guests in place of Ni at the (110) twin boundary of NiSi (MnP type), in which the guest changes", "Zn in place of Ni at the grain boundaries of NiSi (MnP type), in which the boundary changes"], "method": "Plane-wave PAW r²SCAN, at a cutoff of 480 eV, with no spin–orbit coupling, zero-point energy or entropy. The periodic cell has 144 sites and one guest for every 0.68 nm² of the boundary, 8.3 Å from its images. Its size is fixed, and its second boundary, whose atoms are held, is 12.5 Å away. The learned potential PET-MAD proposed forms at the boundary from 42 starts. r²SCAN relaxed 5 of those forms, mostly the likeliest to be lowest. The perfect crystal, in a cell of 96 sites, was searched likewise. Throughout, the perfect crystal included, the guest replaces one Ni atom. It may prefer another sort of site, which isn't compared here. A guest beside a vacancy wasn't tried, and a large one may lie lower there. Relaxations ran to 0.015 eV/Å, looser than the program's default, on 6 k-points with a Gaussian smearing of 0.25 eV. Each energy is a single point on 36 k-points, at a smearing of 0.15 eV, with a search for lower electronic states, extrapolated to no smearing. In those the program solves a few k-points and interpolates to the rest, which isn't its default, and the search's trials take a coarser mesh. The other cells' meshes are about as dense. The other methods are such single points on r²SCAN's lowest structures, scaled to their own volume of NiSi: PBEsol (360 eV, lengths × 0.9978) and RPBE (360 eV, lengths × 1.0162). Neighbours are an element's atoms up to 1.25 times as far as its nearest. A segregation energy is a form's energy less that of the guest's lowest form in the perfect crystal, so a negative one means that the boundary binds it. Whether the guest would dissolve or precipitate isn't tested.", "known_errors": "In our tests on 6 cases in conducting compounds, twice the area moved the lowest segregation energy by 0.03 eV on average (3% of the mean size, and at most 0.05 eV), and the change in the work of separation by 0.02 eV on average (2% of the mean size, and at most 0.03 eV). Harder searches on other potentials found a form over 0.05 eV lower, in the bulk or at the boundary, in 1 of 20 random cases, and on the faces in 1 of 20. The wider cells were of NiAl, RuAl and TiN, the searches were in those, ZrN and TaN, and neither had a silicide or an antisite.", "lab_check": "Too few measurements could be compared to pass or fail our segregation energies in conducting compounds. Against the only one, a loosely measured free energy in NiAl, r²SCAN bound the guest too strongly, by 438% of the measured size.", "clean_boundary": {"method": "r²SCAN", "crystal": "MnP type", "disorientation_deg": 66.63, "energy_J_m2": 0.647, "excess_volume_A": -0.05, "work_of_separation_J_m2": 3.24, "roomiest_hole_radius_A": 1.94, "roomiest_hole_radius_in_the_bulk_A": 1.93, "repeat_in_coincidence_cells": 1, "found_by": "A search of 999 trials on interatomic potentials, ranked by the learned PET-MAD, varied the grains' slide, the boundary's number of atoms and its repeat, at the crystal's composition. r²SCAN relaxed the lowest candidates, and this is the lowest of those that ended soundly, or the simplest that ties with it."}, "in_the_perfect_crystal": [{"form": "in place of Ni", "r²SCAN": {"site_without_the_guest": {"neighbours": "6 Si at a mean 2.34 Å and 4 Ni at a mean 2.67 Å", "Voronoi_volume_A3": 11.5}, "guest_to_neighbours_A": {"Si": [2.38, 2.46, 2.47, 2.49, 2.49, 2.53], "Ni": [2.59, 2.63, 2.63, 2.65]}, "guest_Voronoi_volume_A3": 12.7, "largest_move_of_the_host_A": 0.14, "guest_Bader_charge_e": 0.12}}], "at_the_boundary": [{"form": "in place of Ni, 1.3 Å from the plane (the roomiest site)", "such_places_per_nm2": 5.88, "r²SCAN": {"site_without_the_guest": {"neighbours": "6 Si at a mean 2.39 Å and 5 Ni at a mean 2.69 Å", "Voronoi_volume_A3": 11.8}, "guest_to_neighbours_A": {"Si": [2.41, 2.42, 2.45, 2.52, 2.57, 2.9], "Ni": [2.57, 2.66, 2.68, 2.68, 2.69]}, "guest_Voronoi_volume_A3": 12.9, "largest_move_of_the_host_A": 0.22, "guest_Bader_charge_e": 0.21, "segregation_energy_eV": -0.55}}, {"form": "in place of Ni, 1.3 Å from the plane", "such_places_per_nm2": 5.88, "r²SCAN": {"site_without_the_guest": {"neighbours": "6 Si at a mean 2.38 Å and 5 Ni at a mean 2.66 Å", "Voronoi_volume_A3": 11.4}, "guest_to_neighbours_A": {"Si": [2.37, 2.45, 2.5, 2.52, 2.52, 2.68], "Ni": [2.57, 2.59, 2.61, 2.67, 2.68]}, "guest_Voronoi_volume_A3": 12.4, "largest_move_of_the_host_A": 0.14, "guest_Bader_charge_e": 0.2, "segregation_energy_eV": -0.25}}, {"form": "in place of Ni, 2.9 Å from the plane", "such_places_per_nm2": 5.88, "r²SCAN": {"site_without_the_guest": {"neighbours": "6 Si at a mean 2.34 Å and 5 Ni at a mean 2.79 Å", "Voronoi_volume_A3": 11.5}, "guest_to_neighbours_A": {"Si": [2.39, 2.44, 2.45, 2.49, 2.52, 2.52], "Ni": [2.54, 2.61, 2.62, 2.72]}, "guest_Voronoi_volume_A3": 12.6, "largest_move_of_the_host_A": 0.14, "guest_Bader_charge_e": 0.15, "segregation_energy_eV": -0.15}}, {"form": "in place of Ni, 2.7 Å from the plane", "such_places_per_nm2": 5.88, "r²SCAN": {"site_without_the_guest": {"neighbours": "6 Si at a mean 2.34 Å and 5 Ni at a mean 2.81 Å", "Voronoi_volume_A3": 11.6}, "guest_to_neighbours_A": {"Si": [2.36, 2.43, 2.46, 2.53, 2.54, 2.55], "Ni": [2.58, 2.65, 2.67, 2.74, 3.2]}, "guest_Voronoi_volume_A3": 12.9, "largest_move_of_the_host_A": 0.2, "guest_Bader_charge_e": 0.16, "segregation_energy_eV": -0.13}}, {"form": "in place of Ni, on the plane (the tightest site)", "such_places_per_nm2": 5.88, "r²SCAN": {"site_without_the_guest": {"neighbours": "6 Si at a mean 2.32 Å and 5 Ni at a mean 2.78 Å", "Voronoi_volume_A3": 11.2}, "guest_to_neighbours_A": {"Si": [2.39, 2.44, 2.47, 2.5, 2.5, 2.51], "Ni": [2.53, 2.61, 2.63, 2.68]}, "guest_Voronoi_volume_A3": 12.5, "largest_move_of_the_host_A": 0.2, "guest_Bader_charge_e": 0.09, "segregation_energy_eV": -0.01}}], "lowest_form": {"segregation_energy_eV": {"r²SCAN": -0.55, "PBEsol": -0.5, "RPBE": -0.5}, "agreement": "The methods agree on the sign. In r²SCAN, PBEsol and RPBE the boundary binds the guest. They span 0.05 eV, or 9% of the largest."}, "cohesion": {"method": "The cell is parted at a cut whose work is within 3% of the least that was found for the clean boundary, by 13 Å of vacuum, with a dipole correction, and relaxed. The change in the work of separation is the guest's energy on the faces less that in its lowest form at the boundary (Rice and Wang's measure), so a positive one strengthens it and a negative one embrittles it. This is ideal brittle parting, with no plasticity, and it matters only as far as the guest gathers there. r²SCAN relaxed 4 of the potential's forms on the faces.", "lab_check": "Too few measurements could be compared to pass or fail our changes to cohesion in conducting compounds. r²SCAN had the right sign for 0 of 2 guests that mechanical tests find to strengthen NiAl's boundaries, or for 2 of 2 with the guest left where the cut finds it. No other compound was checked.", "doubts": ["Some of these results are doubtful; see the notes after them."], "with_the_guest_in_its_lowest_form_on_or_just_under_either_face": {"form": "0.3 Å beyond the outermost plane of a face that ends in Ni and Si, with one Ni site left empty 2.6 Å away", "r²SCAN": {"site_without_the_guest": {"neighbours": "4 Si at a mean 2.18 Å and 3 Ni at a mean 2.75 Å"}, "guest_off_that_site_A": 2.65, "guest_to_neighbours_A": {"Ni": [2.4, 2.61], "Si": [2.43, 2.61, 2.74]}, "largest_move_of_the_host_A": 0.37, "guest_Bader_charge_e": 0.31, "change_in_work_function_eV": -0.06, "segregation_energy_eV": -2.16}, "change_in_work_of_separation_eV_per_guest": {"r²SCAN": -1.6, "PBEsol": -1.71, "RPBE": -1.51}, "at_this_coverage": {"r²SCAN": {"J_m2": -0.38, "percent_of_the_clean_work": -11.6}}, "agreement": "The methods agree on the sign. In r²SCAN, PBEsol and RPBE it lowers the work of separation of the boundary. They span 0.20 eV, or 12% of the largest."}, "with_the_guest_left_where_that_cut_finds_it": {"form": "0.2 Å beyond the outermost plane of a face that ends in Ni and Si, with one Ni site left empty 1.8 Å away", "r²SCAN": {"site_without_the_guest": {"neighbours": "4 Si at a mean 2.18 Å and 3 Ni at a mean 2.67 Å"}, "guest_off_that_site_A": 1.8, "guest_to_neighbours_A": {"Ni": [2.44, 2.63], "Si": [2.46, 2.65, 2.72, 2.9]}, "largest_move_of_the_host_A": 0.5, "guest_Bader_charge_e": 0.3, "change_in_work_function_eV": -0.15, "segregation_energy_eV": -1.82}, "change_in_work_of_separation_eV_per_guest": {"r²SCAN": -1.27, "PBEsol": -1.39, "RPBE": -1.21}, "at_this_coverage": {"r²SCAN": {"J_m2": -0.3, "percent_of_the_clean_work": -9.2}}, "agreement": "The methods agree on the sign. In r²SCAN, PBEsol and RPBE it lowers the work of this parting, which isn't the easiest. They span 0.18 eV, or 13% of the largest."}, "notes_on_the_results": {"doubts": ["So its faces are metastable, and the value of a guest that disturbs them is unsure by up to about 0.3 eV."]}}, "structure": {"about": "The lowest form at the boundary, relaxed in r²SCAN, in Å, from the guest outwards. The boundary is normal to z.", "cell": [[5.569, 6.108, 0.0], [-5.569, 6.108, 0.0], [0.0, 0.0, 25.082]], "atoms": "Zn 0.00 0.00 0.00; Si 1.39 1.73 -0.96; Si -1.57 1.53 1.02; Si -0.60 -2.35 0.40; Si 2.32 -0.74 -0.65; Ni -2.07 -0.80 1.30; Si -0.61 -0.45 -2.46; Ni 0.66 2.20 1.34; Ni -0.01 -0.03 2.68; Ni -2.06 0.97 -1.40; Ni 0.70 -2.11 -1.53; Si 1.37 -1.75 1.86; Si 2.12 0.71 2.32; Ni 0.04 1.78 -2.85; Si -3.36 -0.73 -0.60; Si -1.48 -2.87 -1.94; Ni 3.45 -0.83 1.33; Si -0.63 3.83 0.34; Ni 3.56 1.01 -1.44; Si -0.57 2.23 3.29; Si -1.50 3.20 -1.95; Ni -2.76 -2.96 0.01; Ni 2.75 -2.97 -0.02; Si -1.52 -1.48 3.57; Ni -2.77 -1.19 -2.85; Si 2.23 1.06 -3.35; Ni 2.82 -1.19 -2.87; Ni 0.69 -3.94 1.36; Si -3.46 0.67 2.35; Ni 0.71 3.96 -1.55; Ni 0.73 -0.35 -4.31; Si 4.10 1.39 0.94; Ni 0.73 -2.17 4.11; Si 1.27 -4.44 -0.92; Si 1.30 -2.61 -3.77; Ni -2.08 0.79 4.22; Ni -2.74 2.85 2.68; Si 1.28 0.06 4.62; Ni 2.82 2.87 2.65; Si -3.36 1.07 -3.33; Si 1.36 4.41 1.75; Si -0.58 -3.86 3.28; Si -1.49 -1.09 -4.78; Ni 0.04 -4.31 -2.88; Si 1.30 3.48 -3.78; Si -0.55 1.37 -5.14; Ni -2.06 2.76 -4.21; Ni 3.48 0.80 4.20; Si 5.02 -0.43 -2.34; Si 4.05 -1.49 3.58; Ni 0.72 3.94 4.07; Ni -2.07 -3.35 -4.21; Ni 0.03 1.78 5.52; Si 2.22 2.53 4.98; Ni 0.05 6.02 0.01; Ni 5.54 -0.02 2.67; Ni 0.04 -2.49 -5.69; Ni -2.75 0.64 -5.64; Si -4.30 0.06 4.63; Ni -2.76 -1.35 5.54; Ni 2.83 0.63 -5.65; Ni 2.82 -1.35 5.55; Si 4.09 -1.08 -4.77; Si -0.58 -2.06 6.01; Ni -4.85 -0.36 -4.27; Si 2.22 -3.59 5.01; Si -1.49 0.36 6.44; Ni 0.04 3.62 -5.69; Si 1.33 -0.80 -6.58; Ni 0.71 -0.36 6.88; Ni 0.02 -4.33 5.51; Si -0.55 -4.75 -5.14; Si 2.23 2.89 -6.12; Ni 0.72 1.46 -7.04; Si -0.57 4.04 6.00; Si 2.23 -3.22 -6.12; Ni -2.07 -1.52 -7.02; Si 4.08 0.37 6.43; Ni -2.07 2.63 6.94; Si -1.47 0.70 -7.58; Si 1.29 1.92 7.42; Si -4.25 -0.79 -6.57; Ni 3.51 -1.52 -7.02; Ni -2.08 -3.48 6.93; Si 2.23 -1.75 7.81; Ni -4.86 -0.36 6.88; Ni 0.72 -4.65 -7.05; Si -0.53 -2.94 -7.94; Ni 0.03 -0.71 -8.48; Si -0.53 3.17 -7.94; Si 1.29 -4.19 7.43; Si 4.10 0.70 -7.58; Ni 0.03 -2.47 8.30; Si -3.34 -1.75 7.81; Ni -2.75 0.52 8.35; Si -0.55 -0.21 8.79; Ni 2.82 0.52 8.35; Ni 0.04 3.64 8.30; Ni -2.74 2.43 -8.35; Ni 2.83 2.43 -8.34; Si 2.26 -1.40 -8.97; Si 1.33 0.99 -9.27; Si -1.47 2.22 9.23; Si -3.31 -1.40 -8.97; Ni 0.72 1.50 9.68; Ni 0.03 5.39 -8.48; Ni -2.07 -1.63 9.72; Si -1.47 -3.89 9.23; Si 5.02 -0.21 8.79; Ni -2.08 0.35 -9.90; Si -4.24 0.99 -9.27; Ni 0.76 -2.86 -9.87; Ni 0.76 3.25 -9.87; Ni 3.50 -1.63 9.72; Ni 3.49 0.35 -9.90; Si 1.31 -2.38 10.25; Si -1.39 2.53 -10.23; Ni 0.72 -4.61 9.69; Si 2.26 0.10 10.61; Si -0.59 -1.17 -10.79; Si -1.39 -3.58 -10.23; Si 1.30 3.73 10.24; Ni 0.05 -0.64 11.02; Si -3.31 0.10 10.61; Ni 0.06 1.05 -11.20; Ni -2.72 -2.00 -11.21; Ni -2.76 2.33 11.15; Ni 2.81 2.33 11.15; Ni 2.85 -2.00 -11.21; Si -0.52 1.65 11.64; Si -0.59 4.94 -10.79; Si 2.20 1.88 -11.62; Si -1.46 -2.07 11.94; Si -3.37 1.88 -11.62; Si 1.40 -0.53 -12.18; Ni 0.06 -5.06 -11.20; Ni 0.05 5.47 11.02; Si -0.52 -4.46 11.64; Si -1.46 4.04 11.94; Ni -2.02 0.19 -12.54; Ni 0.70 -2.70 -12.51; Si -4.17 -0.53 -12.18; Ni 0.70 3.40 -12.51; Ni 3.55 0.19 -12.54"}, "run_times": ["relaxations with the learned potential PET-MAD, which propose the guest's sites, 3 runs (96 to 144 atoms): 143 to 291 s each on 16 vCPUs (AMD EPYC).", "r²SCAN relaxation, 14 runs (96 to 144 atoms): 98 to 740 s each on 8 vCPUs (AMD EPYC, Intel Xeon).", "r²SCAN single point, with a search for lower electronic states, in the DFT code, 2 runs (96 atoms): 336 to 356 s each on 8 vCPUs (AMD EPYC).", "PBEsol stresses of the perfect crystal, for its lattice, in the DFT code (8 atoms): 54 s on 16 vCPUs (AMD EPYC).", "PBEsol single point, with a search for lower electronic states, in the DFT code, 2 runs (96 atoms): 165 to 268 s each on 8 vCPUs (AMD EPYC, AMD EPYC 9755).", "RPBE stresses of the perfect crystal, for its lattice, in the DFT code (8 atoms): 49 s on 16 vCPUs (AMD EPYC).", "RPBE single point, with a search for lower electronic states, in the DFT code, 2 runs (96 atoms): 156 to 210 s each on 8 vCPUs (AMD EPYC, AMD EPYC 9755).", "r²SCAN single point, with a search for lower electronic states, in the DFT code, 7 runs (144 atoms): 33 to 54 s each on one H200.", "PBEsol single point, with a search for lower electronic states, in the DFT code, 3 runs (144 atoms): 19 to 27 s each on one H200.", "PBEsol single point, with a search for lower electronic states, in the DFT code, 2 runs (144 atoms): 23 to 29 s each on one H100.", "RPBE single point, with a search for lower electronic states, in the DFT code, 2 runs (144 atoms): 23 to 29 s each on one H200.", "RPBE single point, with a search for lower electronic states, in the DFT code, 3 runs (144 atoms): 23 to 26 s each on one H100.", "r²SCAN single point, with a search for lower electronic states, in the DFT code (144 atoms): 649 s on 16 vCPUs (AMD EPYC).", "r²SCAN relaxation, 2 runs (144 atoms): 14 to 16 s each on one H100.", "r²SCAN single point, with a search for lower electronic states, in the DFT code (144 atoms): 54 s on one H100."]}